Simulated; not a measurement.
{"formula": "Li2CeP2", "space_group": "P-3m1", "property": "Seebeck coefficient against doping and temperature", "of": {"carriers": "holes"}, "method": {"name": "Boltzmann equation at a constant relaxation time, on HSE06's bands with spin–orbit coupling", "program": "The DFT code and BoltzTraP2 26.3.1", "known_error": "In our tests on 16 doped crystals with gaps under 1 eV in r²SCAN, it missed 66 measured coefficients by 20 μV/K in the median, and nine in ten by under 70. Our tests had bands that were fitted to HSE06's levels at fewer k-points."}, "notes": ["Each mass is that of one parabolic band with as many holes and the same conductivity or Seebeck coefficient. Those are of the holes alone, and count the undoped crystal's own among them.", "The values without an axis are for grains of all orientations side by side.", "While one sign of carrier conducts, the coefficient depends on how the relaxation time changes with energy, and not on its length. The second set of values has scattering in proportion to the density of states, which in doped crystals missed measurements by more, nearly always falling short, and sometimes had the wrong sign.", "Doping only moves the Fermi level in the static crystal's bands, which is crude at 10²¹ per cm³. Phonon drag and polarons are left out, and whether the crystal can be so doped or so heated isn't calculated.", "The remaining notes are on the crystal's structure and ground state.", "r²SCAN leaves the 4f electron of trivalent Ce at the Fermi level, which can make an insulator a metal. A partly filled 4f shell has several states in r²SCAN, and a calculation can end in one that is up to 0.1 eV per atom above the lowest."], "caution": "Some of these results are doubtful; see the notes after them.", "structure": {"cell": {"a": 4.152, "c": 6.656}, "sites": [["Li", "2d", "1/3", "2/3", 0.3787], ["Ce", "1a", 0, 0, 0], ["P", "2d", "1/3", "2/3", 0.7687]], "relaxed_in": "r²SCAN", "starting_structure": "a calculated one from the Materials Project"}, "values": {"net_doping_per_cm3": [1e+18, 1e+19, 1e+20, 1e+21], "seebeck_coefficient_microvolt_per_K": {"300 K": [591, 395, 215, 109], "600 K": [743, 545, 352, 189], "900 K": [801, 621, 425, 240]}, "seebeck_coefficient_with_scattering_by_density_of_states_microvolt_per_K": {"300 K": [496, 302, 127, 16], "600 K": [620, 422, 231, 85], "900 K": [695, 505, 310, 144]}, "seebeck_coefficient_by_axis_microvolt_per_K": {"a": {"300 K": [585, 388, 205, 97], "600 K": [730, 532, 340, 181], "900 K": [792, 613, 417, 236]}, "c": {"300 K": [626, 431, 262, 140], "600 K": [787, 589, 394, 210], "900 K": [828, 643, 445, 251]}}, "conductivity_over_relaxation_time_1e18_per_ohm_m_s": {"300 K": [0.029, 0.29, 2.8, 21], "600 K": [0.023, 0.23, 2.3, 20], "900 K": [0.022, 0.2, 2.0, 19]}, "conductivity_over_relaxation_time_by_axis_1e18_per_ohm_m_s": {"a": {"300 K": [0.037, 0.36, 3.5, 24], "600 K": [0.027, 0.27, 2.6, 22], "900 K": [0.024, 0.22, 2.2, 21]}, "c": {"300 K": [0.014, 0.14, 1.4, 17], "600 K": [0.016, 0.16, 1.6, 17], "900 K": [0.018, 0.17, 1.7, 17]}}, "undoped_seebeck_coefficient_microvolt_per_K": {"900 K": 756}, "undoped_seebeck_coefficient_with_scattering_by_density_of_states_microvolt_per_K": {"900 K": 774}, "undoped_seebeck_coefficient_by_axis_microvolt_per_K": {"a": {"900 K": 725}, "c": {"900 K": 844}}, "undoped_conductivity_over_relaxation_time_1e18_per_ohm_m_s": {"900 K": 0.0062}, "undoped_conductivity_over_relaxation_time_by_axis_1e18_per_ohm_m_s": {"a": {"900 K": 0.0069}, "c": {"900 K": 0.0048}}, "undoped_carriers_of_each_sign_per_cm3": {"900 K": 2.8e+17}, "fermi_level_below_the_valence_band_top_eV": {"300 K": [-0.1, -0.04, 0.03, 0.13], "600 K": [-0.28, -0.17, -0.04, 0.1], "900 K": [-0.5, -0.32, -0.14, 0.05]}, "conductivity_mass_in_electron_masses": {"300 K": [0.97, 0.98, 1.0, 1.3], "600 K": [1.2, 1.2, 1.2, 1.4], "900 K": [1.4, 1.4, 1.4, 1.4]}, "seebeck_mass_in_electron_masses": {"300 K": [2.1, 2.2, 2.3, 4.0], "600 K": [3.5, 3.5, 3.6, 4.4], "900 K": [4.2, 4.2, 4.2, 4.5]}, "highest_power_factor_over_relaxation_time_1e10_W_per_m_K2_s": {"300 K": 25, "600 K": 73, "900 K": 110}, "doping_at_that_power_factor_per_cm3": {"300 K": 1e+21, "600 K": 1e+21, "900 K": 1e+21}, "seebeck_coefficient_at_that_power_factor_microvolt_per_K": {"300 K": 109, "600 K": 189, "900 K": 240}, "gap_of_these_bands_eV": 1.36}, "ground_state": {"method": "r²SCAN", "program": "dft", "energy_above_hull_meV_per_atom": 10, "magnetic_order": "none"}, "notes_on_the_results": {"notes": ["HSE06's levels were calculated at every k-point. A rough fit to them, from r²SCAN's bands, served only to choose the first of those k-points.", "The bands have a gap of 1.36 eV, against a gap of 0.85 eV in r²SCAN with spin–orbit coupling. HSE06 places f bands only roughly, so these results would be unreliable if the narrow f bands of Ce lay near a band edge, which this calculation doesn't tell.", "Within 0.3 eV of their top, the valence bands have maxima at Γ (one valley), at Γ (one valley, 0.02 eV lower), at a point near k = (0.14, 0, 0.08) (6 valleys, 0.17 eV lower), at a point near k = (0.06, 0, 0.02) (one valley, 0.24 eV lower) and further off at other points. Here k is in the reciprocal axes of the conventional cell. Valleys with a barrier of under 15 meV between them count as one. Where two bands cross, the interpolation can make the crossing look like a valley.", "The sums count the calculated bands' states within 1.2 eV of the band edges, with BoltzTraP2's limit on the Fermi function's argument (fd._FD_XMAX) set to 60. For the second set, our script finds the mean squared velocity at each energy in bins of 0.005 meV, on up to eight randomly shifted k-meshes.", "BoltzTraP2 interpolated the bands from 249 k-points that symmetry leaves distinct, and misses further points near the edges by about 1 meV. As a check, the sums were repeated with those further points in the interpolation, with other random shifts. That changes the given tables of Seebeck coefficients and conductivities by 3% or less, with a coefficient's size taken as at least 86 μV/K and at most 500.", "The undoped crystal's own electrons and holes change the coefficient by 10 μV/K or more up to 10¹⁸ per cm³ at 900 K, and the second set's often at heavier doping and lower temperature too. Those values hang on the gap, and on giving electrons and holes the same relaxation time.", "The undoped values hang on the gap, and the coefficient above all on the assumption that electrons and holes have the same relaxation time. At 300 and 600 K so few carriers cross the gap that they aren't given.", "The highest power factor is sought among the dopings of 10¹⁷ to 10²¹ per cm³ that give the coefficient the carriers' own sign, and leave the Fermi level within 0.5 eV of the gap. At 300, 600 and 900 K it is still rising at one of those limits.", "The remaining notes are on the crystal's structure and ground state.", "At its size, the gap in r²SCAN is typically 20 to 40% too narrow, by our tests, and can be under half the real one.", "Its Ce comes out tetravalent, with no moment, which is doubtful in a compound without N, O, F or Cl: in our tests Ce was trivalent in all 30 such compounds that had a gap and a measured structure, though most of their formulas ask for that. So the real crystal, if it exists, may have moments on Ce, and then a narrower gap or none, whatever the method's usual error."]}, "run_times": {"this_property": ["r²SCAN+SOC single point with band energies, 3 runs (5 atoms, 240 k-points): from 4 s (bands at 88 k-points) to 11 s (bands at 197 k-points) on 16 vCPUs (AMD EPYC), summing to 23 s.", "r²SCAN+SOC single point with band energies, 3 runs (5 atoms, 240 k-points): from 26 s (bands at 17 k-points) to 36 s (bands at 23 k-points) on 4 vCPUs (Intel Xeon), summing to 89 s.", "Gaussian-process model of a hybrid's correction to the bands, 4 runs: 2 to 3 s each on 4 vCPUs (AMD EPYC), summing to 9 s.", "HSE06+SOC single point with band energies, 5 runs (5 atoms, 100 k-points, light settings): from 4.6 min (bands at 20 k-points) to 51 min (bands at 299 k-points) on 16 vCPUs, summing to 75 min.", "BoltzTraP2, band interpolation and Boltzmann transport, 2 runs (5 atoms, 11 bands): 20 s (249 irreducible k-points) and 24 s (289 irreducible k-points) on 4 vCPUs (Intel Xeon).", "BoltzTraP2, band interpolation and search for valleys (5 atoms, 11 bands, 249 irreducible k-points): 3 s on 4 vCPUs (Intel Xeon).", "Together these used 20 vCPU-hours."]}}